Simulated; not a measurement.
{"formula": "La5PdSe4", "space_group": "I4/mmm", "property": "plasma frequency and Fermi velocity", "method": {"name": "r²SCAN+rVV10", "program": "The DFT code and BoltzTraP2 26.3.1", "known_error": "In our tests on 28 metals, its plasma frequencies missed the measured ones by 13% in the median and were mostly too high, most of all in the magnets Fe and FeSn, at 1.7 and 2.6 times the measured."}, "notes": ["BoltzTraP2 interpolated the bands from 1300 irreducible k-points. The sums over the Fermi surface are at 300 K, without spin–orbit coupling. The plasma frequency is Drude's, unscreened. All electrons are taken to have one mean free path λ, which isn't calculated. Correlations that make electrons heavier are left out."], "values": {"plasma_frequency_eV": 3.11, "rms_fermi_velocity_1e5_m_per_s": 4.09, "resistivity_times_mean_free_path_1e-16_ohm_m2": 23.5, "lowest_plasma_frequency_eV": 1.65, "highest_plasma_frequency_eV": 3.63, "resistivity_times_mean_free_path_along_best_axis_1e-16_ohm_m2": 18.2, "resistivity_times_mean_free_path_along_worst_axis_1e-16_ohm_m2": 56.3}, "structure": {"cell": {"a": 4.296, "c": 30.424}, "sites": [["La", "2a", 0, 0, 0], ["La", "4e", 0, 0, 0.2009], ["La", "4e", 0, 0, 0.4004], ["Pd", "2b", 0, 0, 0.5], ["Se", "4e", 0, 0, 0.1007], ["Se", "4e", 0, 0, 0.301]], "relaxed_in": "r²SCAN+rVV10", "starting_structure": "a calculated one from the Alexandria database"}, "ground_state": {"method": "r²SCAN+rVV10", "program": "dft", "energy_above_hull_meV_per_atom": 38, "magnetic_order": "none"}, "notes_on_the_results": {"notes": ["The plasma frequency is 3.63 eV in the ab plane and 1.65 along c, with a root mean square of 3.11. On their own k-mesh, these sums have 0.62 states per eV and atom at the Fermi level.", "The resistivity times λ is 18.2 × 10⁻¹⁶ Ω m² in the ab plane and 56.3 along c, with a harmonic mean of 23.5."]}, "run_times": {"this_property": ["r²SCAN+rVV10 single point with band energies, 9 runs (10 atoms, 243 k-points): from 11 s (bands at 35 k-points) to 55 s (bands at 1,300 k-points) on 16 vCPUs (AMD EPYC), summing to 3.8 min.", "BoltzTraP2, band interpolation and Boltzmann transport, 5 runs (10 atoms, 7 bands): from 4 s (35 irreducible k-points) to 17 s (1,300 irreducible k-points) on 4 vCPUs (Intel Xeon), summing to 36 s.", "Together these used 62 vCPU-minutes."]}}